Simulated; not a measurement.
{"material": "amorphous In₀.₈Ta₀.₂O₁.₇ on AlGaAs₂", "family": "amorphous insulators on silicon, germanium and other cubic channels", "design": {"channel": "AlGaAs2", "host": "In", "guest": "Ta", "share": 0.2, "nitrogen": 0}, "what": "one cell of amorphous In₀.₈Ta₀.₂O₁.₇", "formula": "In32Ta8O68", "method": "Quenched from the melt with the learned potential PET-MAD, which also gave the vibrations, and relaxed with its cell in r²SCAN (our DFT code). The gap with vibrations is from one snapshot, so its difference from the gap at rest is noisy. A gap is at Γ. It passes over one filled level for every 20 anions, and up to as many empty ones that are spread over fewer than ten atoms. The optical permittivity is from r²SCAN in VASP.", "check_against_measurements": {"summary": "This method failed its check, against internal photoemission from one group on 12 channels and photoemission from seven groups on silicon. Between channels, a change in the insulator's conduction edge over the channel's valence edge was 0.68 eV off (root mean square), where 0.5 was allowed and predicting no change gives 0.70. A change of insulator was 0.69 eV off for electrons, against 0.64, and 0.87 for holes, against 0.92. Without silica, both were about twice as far off as predicting no change. Against internal photoemission, the conduction edges of insulators other than silica lay 0.5 eV too low on silicon, on average, and 0.5 eV too high on germanium. Barriers for holes were 0.7 eV too high on average, and Al₂O₃'s and HfO₂'s on silicon 0.9 to 2.3 eV too high. Nine of the alloy channels weren't compared, SiGe among them. The channel's gap, which the barrier for electrons subtracts, is unchecked, as are the density, the permittivity and the bonds.", "properties": {}}, "caveats": ["By our own rule, a cell is partly crystallised if its cations' strongest Bragg peak is over half a perfect crystal's. Glassy ones have 0.15 to 0.4 of it, and some lie between.", "The hybrid's gaps of these glasses can miss those of real films by about 2 eV either way. Silica's is 9.9 eV against a measured 8.9 (Afanas'ev and Stesmans, 2000)."], "quench_ps": 14.4, "partly_crystallised": false, "density_g_cm3": 6.809, "optical_permittivity_zz": 4.117, "gap_ev": {"r2scan": 2.156, "hse06": 3.148, "dielectric_dependent_pbe0": 3.813, "dielectric_dependent_pbe0_with_vibrations": 3.608}, "cations": {"In": {"anions_around": 5.375, "median_bond_angstrom": 2.152}, "Ta": {"anions_around": 5.5, "median_bond_angstrom": 1.959}}, "largest_force_left_ev_angstrom": 0.045, "structure_from_learned_potential": {"lattice_angstrom": [[11.502, 0.0, 0.0], [0.0, 11.502, 0.0], [0.0, 0.0, 11.502]], "sites_fractional": [["O", 0.8881, 0.9514, 0.9356], ["O", 0.2262, 0.0642, 0.1464], ["In", 0.8249, 0.3271, 0.5103], ["O", 0.9866, 0.0017, 0.3902], ["O", 0.5358, 0.9736, 0.4723], ["O", 0.0678, 0.4042, 0.2177], ["O", 0.3021, 0.3414, 0.1641], ["O", 0.8282, 0.3636, 0.2031], ["O", 0.4685, 0.1671, 0.2975], ["In", 0.0248, 0.9959, 0.2031], ["O", 0.3081, 0.9193, 0.4008], ["In", 0.0631, 0.5045, 0.4793], ["O", 0.8866, 0.4727, 0.4437], ["Ta", 0.5087, 0.8714, 0.0582], ["O", 0.9262, 0.3037, 0.7628], ["Ta", 0.0369, 0.2081, 0.6716], ["O", 0.4909, 0.7233, 0.4437], ["Ta", 0.8284, 0.0688, 0.449], ["In", 0.0111, 0.4714, 0.7642], ["O", 0.2753, 0.7255, 0.8031], ["O", 0.5391, 0.2833, 0.0474], ["O", 0.942, 0.1898, 0.5209], ["Ta", 0.8099, 0.5516, 0.9455], ["In", 0.7514, 0.2782, 0.8199], ["In", 0.3904, 0.1834, 0.1359], ["In", 0.6711, 0.6796, 0.4684], ["O", 0.2024, 0.9582, 0.8801], ["O", 0.7119, 0.3209, 0.6414], ["Ta", 0.317, 0.2077, 0.6659], ["O", 0.6739, 0.927, 0.0718], ["In", 0.5324, 0.2879, 0.4186], ["In", 0.5892, 0.0321, 0.3016], ["Ta", 0.4309, 0.8651, 0.5127], ["In", 0.1594, 0.9771, 0.494], ["In", 0.2578, 0.6694, 0.9786], ["O", 0.0056, 0.6303, 0.3192], ["O", 0.1927, 0.5913, 0.1318], ["O", 0.9377, 0.4483, 0.9678], ["O", 0.3925, 0.5467, 0.2689], ["In", 0.0386, 0.7009, 0.1495], ["O", 0.7194, 0.2002, 0.4236], ["O", 0.7039, 0.619, 0.3037], ["In", 0.6027, 0.4572, 0.6716], ["In", 0.3837, 0.5598, 0.4478], ["O", 0.4984, 0.8417, 0.8925], ["O", 0.8656, 0.6191, 0.1064], ["O", 0.6, 0.3804, 0.2722], ["In", 0.7581, 0.7716, 0.1078], ["In", 0.5104, 0.1531, 0.89], ["O", 0.487, 0.8259, 0.664], ["In", 0.9639, 0.3097, 0.0869], ["O", 0.7845, 0.0121, 0.5852], ["O", 0.3958, 0.0896, 0.7517], ["In", 0.0407, 0.875, 0.8827], ["O", 0.895, 0.604, 0.8129], ["O", 0.4127, 0.2267, 0.5404], ["O", 0.2822, 0.8963, 0.6171], ["O", 0.5089, 0.5688, 0.7828], ["In", 0.242, 0.363, 0.9184], ["In", 0.1595, 0.7411, 0.6447], ["O", 0.557, 0.3088, 0.8106], ["O", 0.1685, 0.508, 0.8391], ["O", 0.3488, 0.8032, 0.071], ["O", 0.1807, 0.1392, 0.5746], ["O", 0.657, 0.4832, 0.0676], ["O", 0.6911, 0.6177, 0.6351], ["In", 0.7847, 0.0701, 0.0335], ["In", 0.5327, 0.4424, 0.9349], ["O", 0.7205, 0.694, 0.9378], ["O", 0.9055, 0.8371, 0.1981], ["O", 0.8285, 0.7601, 0.4918], ["O", 0.0971, 0.8114, 0.4889], ["O", 0.3356, 0.3587, 0.7289], ["In", 0.1898, 0.1108, 0.9642], ["O", 0.6837, 0.1464, 0.1806], ["In", 0.8731, 0.7129, 0.6639], ["In", 0.9574, 0.8023, 0.3785], ["O", 0.5763, 0.727, 0.1213], ["In", 0.8605, 0.5255, 0.2714], ["O", 0.1108, 0.2656, 0.9971], ["In", 0.293, 0.9058, 0.2183], ["O", 0.9695, 0.0755, 0.7321], ["O", 0.7121, 0.4603, 0.8487], ["O", 0.0692, 0.3713, 0.6094], ["O", 0.4693, 0.0379, 0.0249], ["In", 0.6061, 0.7331, 0.7815], ["O", 0.7502, 0.825, 0.7354], ["O", 0.3624, 0.506, 0.9546], ["In", 0.329, 0.5485, 0.7495], ["O", 0.3404, 0.2146, 0.9561], ["O", 0.1694, 0.2147, 0.7772], ["O", 0.9401, 0.1232, 0.1232], ["O", 0.5221, 0.4543, 0.504], ["Ta", 0.219, 0.4598, 0.2278], ["O", 0.7843, 0.2613, 0.0045], ["O", 0.2878, 0.6162, 0.5869], ["In", 0.3551, 0.898, 0.7881], ["O", 0.1237, 0.8499, 0.2336], ["O", 0.4738, 0.9224, 0.2198], ["In", 0.8123, 0.9856, 0.7655], ["O", 0.0871, 0.7384, 0.9841], ["O", 0.2192, 0.4741, 0.3962], ["O", 0.6969, 0.101, 0.8566], ["Ta", 0.678, 0.3048, 0.1453], ["O", 0.0284, 0.6061, 0.6232], ["O", 0.7541, 0.9732, 0.3409], ["In", 0.5588, 0.5641, 0.2066], ["O", 0.0128, 0.8246, 0.7177]]}, "structure_after_r2scan": {"lattice_angstrom": [[11.248, 0.035, -0.11], [0.035, 11.436, 0.156], [-0.11, 0.156, 11.776]], "sites_fractional": [["O", 0.8934, 0.9611, 0.9291], ["O", 0.2261, 0.0648, 0.1398], ["In", 0.8395, 0.3323, 0.5276], ["O", 0.9921, 0.0119, 0.3844], ["O", 0.5413, 0.9643, 0.4699], ["O", 0.0615, 0.4075, 0.2239], ["O", 0.2918, 0.3466, 0.1567], ["O", 0.8285, 0.354, 0.2062], ["O", 0.4651, 0.1654, 0.2955], ["In", 0.0298, 0.998, 0.2038], ["O", 0.3097, 0.9188, 0.3996], ["In", 0.0522, 0.5204, 0.4781], ["O", 0.8661, 0.483, 0.4423], ["Ta", 0.5062, 0.8723, 0.0514], ["O", 0.9365, 0.2958, 0.7763], ["Ta", 0.0423, 0.2063, 0.6741], ["O", 0.4912, 0.7149, 0.448], ["Ta", 0.831, 0.0739, 0.4511], ["In", 0.0108, 0.4685, 0.7648], ["O", 0.2696, 0.7255, 0.8017], ["O", 0.5349, 0.2858, 0.0464], ["O", 0.9491, 0.184, 0.5237], ["Ta", 0.8163, 0.5537, 0.9467], ["In", 0.7563, 0.2797, 0.8257], ["In", 0.3879, 0.1818, 0.1344], ["In", 0.6754, 0.6423, 0.4651], ["O", 0.2049, 0.9601, 0.8736], ["O", 0.719, 0.3208, 0.6503], ["Ta", 0.3276, 0.2131, 0.6536], ["O", 0.6758, 0.9186, 0.0686], ["In", 0.5418, 0.2853, 0.4135], ["In", 0.589, 0.0265, 0.3031], ["Ta", 0.4334, 0.8576, 0.5117], ["In", 0.1594, 0.9838, 0.4866], ["In", 0.2601, 0.6766, 0.9785], ["O", 0.005, 0.6318, 0.323], ["O", 0.1921, 0.5911, 0.1346], ["O", 0.9461, 0.4495, 0.977], ["O", 0.3883, 0.5379, 0.2782], ["In", 0.0396, 0.7067, 0.1537], ["O", 0.7237, 0.208, 0.429], ["O", 0.7043, 0.6208, 0.2923], ["In", 0.5944, 0.4503, 0.6735], ["In", 0.3807, 0.5559, 0.4545], ["O", 0.4962, 0.8411, 0.891], ["O", 0.8722, 0.6169, 0.1078], ["O", 0.5957, 0.3773, 0.2658], ["In", 0.7505, 0.7581, 0.1208], ["In", 0.5077, 0.1579, 0.8904], ["O", 0.4849, 0.8233, 0.6649], ["In", 0.9631, 0.3051, 0.0915], ["O", 0.7907, 0.0094, 0.5841], ["O", 0.4013, 0.0947, 0.7515], ["In", 0.0413, 0.8736, 0.8775], ["O", 0.9001, 0.606, 0.8157], ["O", 0.4307, 0.2152, 0.5342], ["O", 0.2804, 0.9004, 0.6117], ["O", 0.5039, 0.5667, 0.7834], ["In", 0.2396, 0.3798, 0.9682], ["In", 0.1559, 0.7482, 0.6414], ["O", 0.5533, 0.316, 0.8123], ["O", 0.1736, 0.4939, 0.8406], ["O", 0.3435, 0.8098, 0.0696], ["O", 0.187, 0.1478, 0.5696], ["O", 0.6608, 0.4814, 0.0694], ["O", 0.6907, 0.6097, 0.6391], ["In", 0.7838, 0.0643, 0.0314], ["In", 0.537, 0.4482, 0.9354], ["O", 0.7206, 0.6936, 0.9422], ["O", 0.9019, 0.8373, 0.2012], ["O", 0.821, 0.7487, 0.4914], ["O", 0.0877, 0.8175, 0.4882], ["O", 0.3459, 0.3726, 0.6823], ["In", 0.1912, 0.1144, 0.949], ["O", 0.68, 0.1391, 0.179], ["In", 0.8675, 0.7143, 0.6633], ["In", 0.9439, 0.8058, 0.379], ["O", 0.5652, 0.7194, 0.1151], ["In", 0.8649, 0.5169, 0.2663], ["O", 0.1043, 0.2614, 0.9946], ["In", 0.2979, 0.9071, 0.2194], ["O", 0.9767, 0.0725, 0.7322], ["O", 0.717, 0.4612, 0.8536], ["O", 0.033, 0.3754, 0.6018], ["O", 0.4673, 0.0395, 0.0228], ["In", 0.6047, 0.7294, 0.7831], ["O", 0.7479, 0.8258, 0.7391], ["O", 0.3672, 0.5174, 0.9713], ["In", 0.321, 0.5471, 0.7465], ["O", 0.3383, 0.224, 0.9564], ["O", 0.1819, 0.2187, 0.7674], ["O", 0.9355, 0.121, 0.1241], ["O", 0.5382, 0.4584, 0.4962], ["Ta", 0.2174, 0.4636, 0.2361], ["O", 0.7804, 0.2606, 0.0074], ["O", 0.2865, 0.6232, 0.5855], ["In", 0.355, 0.9012, 0.7796], ["O", 0.1281, 0.8488, 0.2345], ["O", 0.4803, 0.9167, 0.2153], ["In", 0.8099, 0.9883, 0.7631], ["O", 0.0864, 0.7421, 0.9888], ["O", 0.2121, 0.4738, 0.4021], ["O", 0.6953, 0.1023, 0.857], ["Ta", 0.6764, 0.2994, 0.1444], ["O", 0.0281, 0.6073, 0.627], ["O", 0.761, 0.9741, 0.3454], ["In", 0.5526, 0.5572, 0.2029], ["O", 0.0085, 0.827, 0.7166]]}, "run_times": ["r²SCAN and HSE06 on the channel's crystal in our DFT code (8 atoms): 41 s on 16 vCPUs (AMD EPYC).", "melt, quench and vibrations of the glass with PET-MAD, 6 runs (108 atoms): 2,632 to 2,988 s each on 4 vCPUs (AMD EPYC).", "r²SCAN relaxation of the glass in our DFT code, 6 runs (108 atoms): 119 to 1,068 s each on 16 vCPUs (AMD EPYC, Intel Xeon).", "levels of the glass in our DFT code, once with HSE06 and twice with dielectric-dependent PBE0, 6 runs (108 atoms): 270 to 510 s each on 16 vCPUs (AMD EPYC, Intel Xeon).", "melt and quench of the insulator on the channel with PET-MAD, 10 runs (235 atoms): 576 to 1,310 s each on 16 vCPUs (AMD EPYC, Intel Xeon).", "r²SCAN relaxation of the stack in our DFT code, 10 runs (235 atoms): 218 to 436 s each on 16 vCPUs (AMD EPYC, Intel Xeon)."]}